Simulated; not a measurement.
{"formula": "CoTi4Te8", "space_group": "C2/m", "property": "magnetic ground state among collinear orders", "method": {"name": "r²SCAN+rVV10", "program": "dft", "known_error": "On metals of V to Ni other than oxides and halides in our tests, it told rightly whether a magnet has a net moment or is an antiferromagnet in 82 of 96, made strong magnets' net moments 14% too large on average, and gave moments to 13 of 22 that have no magnetic order. Its competing phases and elements may have used any of our builds. Put on one zero, their energies agreed within 0.13 meV per atom in nine of ten, but about one magnetic run in fifty ended in another state."}, "notes": ["The moments are spins alone, and a site's is that within a sphere whose radius is about 0.4 of its atom's shortest bond.", "A label such as Ti1 counts that element's sites, in the structure's order.", "The values with spin–orbit coupling rest on a further run, with no atom moved and the spins started along c. All the others leave it out.", "Moments that are too large can reverse the polarisation's sign, as they do in iron.", "In our tests, without rVV10, r²SCAN made most magnetic metals' net moments too large, a few by over half. A weak moment can be several times too large, and even a large one may not be real.", "r²SCAN puts the magnetic metals Cr, Fe and Co too low in energy beside many of their compounds, so this crystal's energy above the hull may be too high."], "caution": "Some of these results are doubtful; see the notes after them.", "structure": {"cell": {"a": 12.72, "b": 7.652, "c": 9.163, "beta": 133.76}, "sites": [["Co", "2a", 0, 0, 0], ["Ti", "4h", 0, 0.2633, 0.5], ["Ti", "4i", 0.2515, 0, 0.0085], ["Te", "4i", 0.0447, 0, 0.3352], ["Te", "4i", 0.4495, 0, 0.6689], ["Te", "8j", 0.2023, 0.2531, 0.169]], "relaxed_in": "r²SCAN+rVV10", "starting_structure": "a guess, made by putting other elements into another crystal's structure, and relaxing or resizing it with learned potentials"}, "values": {"magnetic_order": "ferromagnetic", "kind_of_order_is_decided_in_this_method": true, "net_moment_μB_per_formula_unit": 1.73, "magnetisation_T": 0.063, "site_moments_μB": {"Co": 1.74, "Ti1": -0.07, "Ti2": 0.08}, "spin_polarisation_at_fermi_level_percent": -5, "with_spin_orbit": {"sizes_of_spin_moments_μB": {"Co": 1.74}, "net_spin_moment_μB_per_formula_unit": 1.88}, "without_it_on_the_same_k_points": {"sizes_of_spin_moments_μB": {"Co": 1.74}, "net_spin_moment_μB_per_formula_unit": 1.87}, "list_of_orders": [{"order": "parallel spins", "energy_meV_per_magnetic_atom": 0}, {"order": "spins opposed in all of the Co–Co pairs at 7.43 Å and all at 7.63 Å", "energy_meV_per_magnetic_atom": 10.0}, {"order": "spins opposed in 3/4 of the Co–Co pairs at 7.43 Å and 1/4 at 7.63 Å", "energy_meV_per_magnetic_atom": 10.9}, {"order": "spins opposed in all of the Co–Co pairs at 7.43 Å and none at 7.63 Å", "energy_meV_per_magnetic_atom": 12.2}]}, "ground_state": {"method": "r²SCAN+rVV10", "program": "dft", "energy_above_hull_meV_per_atom": 28}, "notes_on_the_results": {"notes": ["By their coarse meshes of k-points, the list's energies can be several meV off.", "The polarisation is averaged over about 0.1 eV, and is negative since it favours the minority spin.", "This is the lowest state found from 11 collinear starts. The list's distances and energies, per Co, are from rougher runs with fewer k-points, on the structure relaxed from parallel spins. With the two compared states relaxed and with the full k-points, the best other state of short period lies 7.0 meV per Co higher. An order that turns over less often, as with two layers up and two down, or unevenly, as with one spin in four, lies closer to parallel spins, at +6.1 meV per Co with the full k-points, but isn't counted as the best other state. The list leaves out further states, from +12.4 up."]}}